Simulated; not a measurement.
{"formula": "Sr8Ga16S31", "space_group": "P1", "property": "band gap", "method": {"name": "HSE06, without phonons or spin–orbit coupling, but for the values that name the coupling", "program": "dft", "known_error": "In our tests on 150 semiconductors to which it gave 1 to 4 eV, HSE06 missed the measured gap by 0.3 eV on average, and was up to about 1 eV too narrow in ionic ones."}, "notes": ["Coordinates of k are in the reciprocal axes of the conventional cell."], "values": {"band_gap_eV": 2.8, "gap_type": "direct", "valence_top_at": "zone-boundary point k = (0.5, 0, −0.5)", "conduction_bottom_at": "zone-boundary point k = (0.5, 0, −0.5)", "least_direct_gap_eV": 2.8, "band_gap_with_spin_orbit_eV": 2.8}, "structure": {"cell": {"a": 11.897, "b": 12, "c": 12.148, "alpha": 104.98, "beta": 104.66, "gamma": 118.68}, "sites": [["Sr", "1a", 0, 0, 0], ["Sr", "1a", 0.003, 0.5183, 0.004], ["Sr", "1a", 0.2488, 0.7563, 0.5011], ["Sr", "1a", 0.251, 0.2619, 0.4974], ["Sr", "1a", 0.4993, 0.5094, 0.0042], ["Sr", "1a", 0.5035, 0.0115, 0.0011], ["Sr", "1a", 0.7474, 0.7577, 0.5016], ["Sr", "1a", 0.753, 0.2612, 0.4988], ["Ga", "1a", 0.0064, 0.3553, 0.2463], ["Ga", "1a", 0.0153, 0.2482, 0.7537], ["Ga", "1a", 0.0953, 0.7467, 0.7522], ["Ga", "1a", 0.1568, 0.024, 0.7511], ["Ga", "1a", 0.2378, 0.4099, 0.2443], ["Ga", "1a", 0.2367, 0.5214, 0.753], ["Ga", "1a", 0.2666, 0.9186, 0.2524], ["Ga", "1a", 0.4838, 0.2754, 0.2472], ["Ga", "1a", 0.489, 0.7717, 0.2514], ["Ga", "1a", 0.5133, 0.2472, 0.7502], ["Ga", "1a", 0.5959, 0.7484, 0.7542], ["Ga", "1a", 0.6584, 0.0263, 0.7536], ["Ga", "1a", 0.7354, 0.5202, 0.7509], ["Ga", "1a", 0.7616, 0.9976, 0.2494], ["Ga", "1a", 0.764, 0.4918, 0.2497], ["Ga", "1a", 0.986, 0.8527, 0.253], ["S", "1a", 0.0426, 0.8015, 0.0879], ["S", "1a", 0.0419, 0.8018, 0.5879], ["S", "1a", 0.0446, 0.3019, 0.5911], ["S", "1a", 0.2065, 0.4667, 0.9179], ["S", "1a", 0.2089, 0.9684, 0.416], ["S", "1a", 0.2098, 0.9683, 0.9152], ["S", "1a", 0.2155, 0.4751, 0.4343], ["S", "1a", 0.276, 0.2345, 0.2414], ["S", "1a", 0.277, 0.7248, 0.7537], ["S", "1a", 0.287, 0.7383, 0.2531], ["S", "1a", 0.3107, 0.2264, 0.749], ["S", "1a", 0.4411, 0.5452, 0.7556], ["S", "1a", 0.4541, 0.5661, 0.2504], ["S", "1a", 0.4675, 0.0763, 0.2493], ["S", "1a", 0.474, 0.0444, 0.7504], ["S", "1a", 0.5445, 0.3031, 0.0858], ["S", "1a", 0.5445, 0.303, 0.5873], ["S", "1a", 0.5427, 0.8027, 0.0881], ["S", "1a", 0.5468, 0.807, 0.591], ["S", "1a", 0.704, 0.4642, 0.4119], ["S", "1a", 0.7084, 0.9672, 0.4136], ["S", "1a", 0.7055, 0.465, 0.9138], ["S", "1a", 0.7142, 0.9718, 0.9188], ["S", "1a", 0.7755, 0.7234, 0.7514], ["S", "1a", 0.7834, 0.6939, 0.2533], ["S", "1a", 0.794, 0.2013, 0.2466], ["S", "1a", 0.8165, 0.2317, 0.7589], ["S", "1a", 0.9393, 0.5434, 0.752], ["S", "1a", 0.9641, 0.0313, 0.2487], ["S", "1a", 0.9676, 0.5293, 0.2464], ["S", "1a", 0.9765, 0.0466, 0.7566]], "relaxed_in": "r²SCAN", "starting_structure": "a calculated one from the Materials Project"}, "ground_state": {"method": "r²SCAN", "program": "dft", "energy_above_hull_meV_per_atom": 26, "band_gap_eV": 2.28, "magnetic_order": "none"}, "notes_on_the_results": {"notes": ["The valence bands are as high at the zone-boundary point k = (0.5, −0.5, 0), to within 0.01 eV.", "Spin–orbit coupling doesn't change the gap in r²SCAN on this structure, and so is taken not to change HSE06's."]}, "run_times": {"this_property": ["HSE06 single point with band energies (55 atoms, 8 k-points, bands at 4 k-points): 2.4 min on 32 vCPUs (AMD EPYC).", "r²SCAN+SOC single point with band energies (55 atoms, 8 k-points, with a search for the band edges over many further k-points): 22 min on 16 vCPUs (Intel Xeon).", "Together these used 7.0 vCPU-hours.", "Of these, the runs added for a study of the band edges with spin–orbit coupling (methods run: r²SCAN+SOC) used 5.7 vCPU-hours.", "A calculation may also rest on runs that weren't added for it."]}}